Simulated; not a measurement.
{"formula": "Ag5BiCl12", "space_group": "P-1", "property": "magnetic ground state among collinear orders", "method": {"name": "r²SCAN+rVV10", "program": "dft", "known_error": "On insulators without a U in our tests, it told rightly whether a magnet has a net moment or is an antiferromagnet in 124 of 135, missed measured ordered moments by 0.4 μB on average, and gave an order to 9 of 22 that really have none. Its competing phases and elements may have used any of our builds. Put on one zero, their energies agreed within 0.13 meV per atom in nine of ten, but about one magnetic run in fifty ended in another state."}, "notes": ["The moments are spins alone, and a site's is that within a sphere whose radius is about 0.4 of its atom's shortest bond.", "A label such as Ag1 counts that element's sites, in the structure's order.", "The values with spin–orbit coupling rest on a further run, with no atom moved and the spins started along c. All the others leave it out.", "Without a U, the gap in r²SCAN+rVV10 of a compound with moments on an open d shell can be several times too narrow."], "caution": "Some of these results are doubtful; see the notes after them.", "values": {"magnetic_order": "antiferromagnetic", "kind_of_order_is_decided_in_this_method": false, "net_moment_μB_per_formula_unit": 0.0, "site_moments_μB": {"Ag1": [0.37, -0.37], "Ag2": [0.21, -0.21], "Ag3": [0.37, -0.37], "Cl1": [0.24, -0.24], "Cl2": [0.11, -0.11], "Cl3": [0.07, -0.07], "Cl4": [0.25, -0.25], "Cl6": [0.06, -0.06]}, "with_spin_orbit": {"sizes_of_spin_moments_μB": {"Ag": {"from": 0.21, "to": 0.37}, "Cl": {"from": 0.01, "to": 0.24}}}, "without_it_on_the_same_k_points": {"sizes_of_spin_moments_μB": {"Ag": {"from": 0.21, "to": 0.37}, "Cl": {"from": 0.01, "to": 0.24}}}, "list_of_orders": [{"order": "spins opposed in none of the Ag3–Ag3 pairs at 3.68 Å, all of the Ag2–Ag2 pairs at 3.92 Å, all of the Ag2–Ag3 pairs at 6.03 Å and none at 6.24 Å", "energy_meV_per_magnetic_atom": -0.3}, {"order": "parallel spins", "energy_meV_per_magnetic_atom": 0}, {"order": "spins opposed in none of the Ag3–Ag3 pairs at 3.68 Å, none of the Ag2–Ag2 pairs at 3.92 Å, all of the Ag2–Ag3 pairs at 6.03 Å and all at 6.24 Å", "energy_meV_per_magnetic_atom": 0.1}, {"order": "the ground state's order (spins opposed in all of the Ag3–Ag3 pairs at 3.68 Å, half of the Ag2–Ag2 pairs at 3.92 Å, none of the Ag2–Ag3 pairs at 6.03 Å and all at 6.24 Å)", "energy_meV_per_magnetic_atom": 0.3}]}, "structure": {"cell": {"a": 6.559, "b": 6.559, "c": 11.717, "alpha": 86.61, "beta": 77.96, "gamma": 65.09}, "sites": [["Ag", "1a", 0, 0, 0], ["Ag", "2i", 0.1748, 0.6735, 0.4994], ["Ag", "2i", 0.3334, 0.3316, 0.9979], ["Bi", "1f", 0.5, 0, 0.5], ["Cl", "2i", -0.0013, 0.2968, 0.1233], ["Cl", "2i", 0.111, 0.3504, 0.6168], ["Cl", "2i", 0.2289, 0.9696, 0.363], ["Cl", "2i", 0.3381, 0.0366, 0.8749], ["Cl", "2i", 0.3265, 0.6283, 0.122], ["Cl", "2i", 0.4219, 0.6838, 0.6377]], "relaxed_in": "r²SCAN+rVV10", "starting_structure": "a calculated one from the Alexandria database"}, "ground_state": {"method": "r²SCAN+rVV10", "program": "dft", "energy_above_hull_meV_per_atom": 34}, "notes_on_the_results": {"notes": ["By their coarse meshes of k-points, the list's energies can be several meV off.", "The lowest orders that were compared lie within 1 meV per magnetic atom of each other, so in this method the crystal would order only below about 10 K, if at all, unless other pairs of spins couple more strongly.", "The magnetic order is undecided, since the lowest states are too close to rank with confidence. One of them has a net moment of 2.0 μB per formula unit, and the values are for another. Spins are parallel out to 3.67 Å, and opposed in all of the Ag3–Ag3 pairs at 3.71 Å and in none of the Ag2–Ag2 pairs at 3.85 Å. The spins form alternating (100) layers, 0.9 to 1.9 Å apart.", "This is the lowest state found from 44 collinear starts. The list's distances and energies, per Ag, are from rougher runs with fewer k-points, on the structure relaxed from parallel spins. With the two compared states relaxed and with the full k-points, this state lies 0.8 meV per Ag below parallel spins. The order that is lowest in the list has no final run to set against this one, so the pattern of the opposed spins is in doubt. The list leaves out further states, from +0.2 up.", "The ground state's band edges weren't searched for again with spin–orbit coupling, so its gap with that may be too wide."]}}